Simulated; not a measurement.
{"material": "amorphous B₀.₉P₀.₁O₁.₆ on 4H-SiC", "family": "amorphous insulators on GaN and silicon carbide", "design": {"channel": "4H-SiC", "host": "B", "guest": "P", "share": 0.1, "nitrogen": 0}, "what": "one cell of amorphous B₀.₉P₀.₁O₁.₆", "formula": "B45O80P5", "method": "Quenched from the melt with the learned potential PET-MAD, which also gave the vibrations, and relaxed with its cell in r²SCAN (our DFT code). The gap with vibrations is from one snapshot, so its difference from the gap at rest is noisy. A gap is at Γ. It passes over one filled level for every 20 anions, and up to as many empty ones that are spread over fewer than ten atoms. The optical permittivity is from r²SCAN in VASP.", "check_against_measurements": {"summary": "Barriers for holes were compared with 18 photoemission values from three groups, mostly of simple oxides on GaN. A change of insulator within one group's values was 0.63 eV off, against 1.03 eV for predicting no change, but among the metal oxides alone it was hardly better than predicting no change. Barriers for electrons failed the same check (1.6 eV off, no better than no change), and oxynitrides, the interface's own dipole and the other properties are unchecked.", "properties": {"barrier for holes": {"bar": "missed, with an error in a change of 0.63 eV, where 0.5 was allowed and predicting no change gives 1.03", "least_change_taken_as_resolved": "0.65 eV"}}, "failed": {"barrier for electrons": "an error in a change of 1.63 eV, against a bar of 0.50 and 1.60 for predicting no change"}}, "known_limit": "Against 12 measured cases on GaN and SiC, ten of this method's conduction edges were within about 0.8 eV, as often high as low. MgO's was about 3 eV too low, and that of an oxide of Al and Ti 1.5 eV too high. So a change in the barrier for electrons between insulators was no better than predicting none.", "caveats": ["By our own rule, a cell is partly crystallised if its cations' strongest Bragg peak is over half a perfect crystal's. Glassy ones have 0.15 to 0.4 of it, and some lie between.", "The hybrid's gaps of these glasses can miss those of real films by about 2 eV either way. Silica's is 9.9 eV against a measured 8.9 (Afanas'ev and Stesmans, 2000), and MgO's barriers on GaN are 2.3 eV for holes and 0.1 for electrons, against a measured 1.2 and 2.8 (Supardan and colleagues, 2019)."], "quench_ps": 14.7, "partly_crystallised": false, "density_g_cm3": 1.662, "optical_permittivity_zz": 2.0, "gap_ev": {"r2scan": 6.479, "hse06": 7.524, "dielectric_dependent_pbe0": 10.741, "dielectric_dependent_pbe0_with_vibrations": 10.349}, "cations": {"B": {"anions_around": 2.978, "median_bond_angstrom": 1.365}, "P": {"anions_around": 4.0, "median_bond_angstrom": 1.57}}, "largest_force_left_ev_angstrom": 0.046, "structure_from_learned_potential": {"lattice_angstrom": [[12.432, 0.0, 0.0], [0.0, 12.432, 0.0], [0.0, 0.0, 12.432]], "sites_fractional": [["O", 0.738, 0.5614, 0.2162], ["O", 0.5855, 0.4554, 0.2286], ["B", 0.5698, 0.5086, 0.6142], ["O", 0.6985, 0.4308, 0.0781], ["O", 0.7904, 0.3456, 0.5891], ["B", 0.3423, 0.8113, 0.335], ["O", 0.3949, 0.8021, 0.2364], ["O", 0.4955, 0.5118, 0.5317], ["O", 0.7285, 0.0069, 0.6347], ["B", 0.892, 0.9549, 0.1135], ["O", 0.6662, 0.5564, 0.5982], ["B", 0.7872, 0.4292, 0.0111], ["O", 0.3049, 0.8131, 0.8313], ["B", 0.8793, 0.7448, 0.3279], ["O", 0.978, 0.6501, 0.7677], ["B", 0.0556, 0.1545, 0.9583], ["O", 0.9194, 0.2988, 0.7363], ["B", 0.1624, 0.7341, 0.2875], ["B", 0.0533, 0.8873, 0.2211], ["O", 0.514, 0.7217, 0.7233], ["B", 0.4939, 0.2674, 0.0513], ["B", 0.4264, 0.3641, 0.887], ["B", 0.1766, 0.0291, 0.8606], ["B", 0.0506, 0.5183, 0.5983], ["O", 0.104, 0.5776, 0.1213], ["O", 0.9289, 0.2377, 0.1195], ["B", 0.3051, 0.5295, 0.9002], ["O", 0.2304, 0.513, 0.9815], ["O", 0.2757, 0.4311, 0.3873], ["B", 0.7656, 0.5925, 0.6251], ["B", 0.5077, 0.3801, 0.2142], ["O", 0.4121, 0.3912, 0.2672], ["O", 0.5235, 0.2883, 0.154], ["O", 0.7742, 0.6777, 0.066], ["O", 0.5045, 0.6928, 0.4738], ["O", 0.6843, 0.8118, 0.6595], ["O", 0.1321, 0.1064, 0.3976], ["O", 0.2881, 0.0092, 0.8643], ["B", 0.473, 0.5881, 0.4574], ["B", 0.9259, 0.6269, 0.4885], ["B", 0.3467, 0.7797, 0.1454], ["P", 0.7965, 0.3006, 0.7085], ["O", 0.1776, 0.233, 0.5315], ["P", 0.5569, 0.821, 0.6798], ["O", 0.1033, 0.345, 0.7266], ["B", 0.274, 0.2632, 0.5754], ["B", 0.9985, 0.3679, 0.7042], ["O", 0.545, 0.9257, 0.7491], ["O", 0.6747, 0.2882, 0.4513], ["O", 0.8309, 0.6181, 0.54], ["O", 0.3995, 0.8454, 0.421], ["O", 0.824, 0.7301, 0.236], ["O", 0.7695, 0.8777, 0.4921], ["O", 0.7931, 0.6107, 0.7288], ["B", 0.1542, 0.2092, 0.4266], ["B", 0.1401, 0.5475, 0.2215], ["O", 0.3633, 0.2099, 0.5427], ["O", 0.8471, 0.2078, 0.4678], ["O", 0.3603, 0.446, 0.8584], ["O", 0.8714, 0.0262, 0.4189], ["O", 0.5103, 0.8595, 0.5689], ["O", 0.2969, 0.7537, 0.0647], ["P", 0.5566, 0.0558, 0.0353], ["O", 0.5084, 0.002, 0.1268], ["B", 0.7201, 0.0855, 0.7128], ["B", 0.7733, 0.2833, 0.4992], ["B", 0.8707, 0.651, 0.7936], ["O", 0.9714, 0.4554, 0.6435], ["B", 0.4718, 0.2215, 0.5492], ["O", 0.0799, 0.7809, 0.2334], ["O", 0.4764, 0.3061, 0.8089], ["B", 0.8108, 0.629, 0.9749], ["O", 0.4181, 0.5582, 0.3671], ["O", 0.1205, 0.1186, 0.878], ["O", 0.2362, 0.7931, 0.3438], ["O", 0.8978, 0.8516, 0.3551], ["O", 0.4408, 0.3444, 0.9945], ["O", 0.1445, 0.4418, 0.2473], ["O", 0.8388, 0.6925, 0.891], ["O", 0.7249, 0.3542, 0.7833], ["P", 0.7757, 0.8907, 0.6177], ["O", 0.9689, 0.2157, 0.9336], ["B", 0.7699, 0.0236, 0.0745], ["B", 0.805, 0.1123, 0.4296], ["B", 0.0642, 0.6527, 0.8357], ["B", 0.6755, 0.4818, 0.1714], ["O", 0.9256, 0.6653, 0.3853], ["O", 0.0547, 0.6057, 0.9367], ["O", 0.157, 0.4935, 0.6178], ["O", 0.8021, 0.9866, 0.1756], ["O", 0.0246, 0.5945, 0.5254], ["B", 0.5832, 0.9956, 0.8257], ["B", 0.1911, 0.3874, 0.3314], ["O", 0.1008, 0.9631, 0.2829], ["B", 0.5121, 0.3455, 0.7125], ["O", 0.8322, 0.3341, 0.9866], ["O", 0.3247, 0.6279, 0.8595], ["B", 0.3714, 0.4614, 0.342], ["O", 0.2766, 0.3463, 0.6473], ["O", 0.1396, 0.9262, 0.8332], ["O", 0.0207, 0.1352, 0.2464], ["B", 0.2503, 0.9052, 0.8407], ["B", 0.6302, 0.1865, 0.4397], ["O", 0.5126, 0.1693, 0.0028], ["B", 0.9129, 0.2673, 0.0133], ["O", 0.9847, 0.909, 0.1377], ["O", 0.1727, 0.6248, 0.2913], ["B", 0.2612, 0.7125, 0.8347], ["O", 0.0549, 0.4129, 0.0065], ["O", 0.6822, 0.0779, 0.0414], ["P", 0.1076, 0.5176, 0.0098], ["O", 0.8269, 0.5203, 0.9654], ["B", 0.4707, 0.7954, 0.4856], ["O", 0.5418, 0.4497, 0.7022], ["O", 0.1494, 0.2891, 0.3512], ["O", 0.5432, 0.9887, 0.9272], ["B", 0.0841, 0.0691, 0.3059], ["O", 0.1568, 0.6965, 0.8016], ["O", 0.8793, 0.8682, 0.6669], ["B", 0.1801, 0.3968, 0.6659], ["B", 0.7797, 0.6526, 0.1726], ["O", 0.0792, 0.1306, 0.0643], ["O", 0.5259, 0.274, 0.628], ["O", 0.8577, 0.9923, 0.012], ["B", 0.0111, 0.1684, 0.1431], ["O", 0.6964, 0.1029, 0.4108], ["O", 0.5272, 0.1694, 0.4685], ["O", 0.6575, 0.0732, 0.8009], ["O", 0.776, 0.1763, 0.6901], ["B", 0.8457, 0.9198, 0.4199]]}, "structure_after_r2scan": {"lattice_angstrom": [[12.477, -0.08, 0.343], [-0.08, 12.069, -0.038], [0.343, -0.038, 12.758]], "sites_fractional": [["O", 0.7526, 0.5448, 0.1963], ["O", 0.5911, 0.4486, 0.2127], ["B", 0.5751, 0.4856, 0.5994], ["O", 0.711, 0.4061, 0.0684], ["O", 0.7876, 0.3216, 0.6171], ["B", 0.3629, 0.8235, 0.333], ["O", 0.4434, 0.8063, 0.2565], ["O", 0.5037, 0.4925, 0.5204], ["O", 0.7219, 0.9884, 0.6359], ["B", 0.882, 0.9714, 0.1255], ["O", 0.671, 0.5383, 0.5867], ["B", 0.7936, 0.4123, 0.9923], ["O", 0.2947, 0.8167, 0.8476], ["B", 0.8952, 0.7178, 0.3168], ["O", 0.9749, 0.6446, 0.7555], ["B", 0.1042, 0.1884, 0.0101], ["O", 0.9181, 0.2915, 0.7543], ["B", 0.1872, 0.7759, 0.2603], ["B", 0.0473, 0.9164, 0.2311], ["O", 0.4863, 0.7004, 0.7241], ["B", 0.4843, 0.2626, 0.0373], ["B", 0.413, 0.3579, 0.8787], ["B", 0.2257, 0.0536, 0.9251], ["B", 0.049, 0.5126, 0.6007], ["O", 0.1372, 0.6158, 0.0887], ["O", 0.9228, 0.2522, 0.126], ["B", 0.2756, 0.5163, 0.8963], ["O", 0.1834, 0.4739, 0.9498], ["O", 0.2698, 0.4598, 0.3615], ["B", 0.7695, 0.5772, 0.6097], ["B", 0.5059, 0.3809, 0.1963], ["O", 0.4088, 0.4023, 0.2468], ["O", 0.5146, 0.2874, 0.1347], ["O", 0.8077, 0.6649, 0.0524], ["O", 0.5059, 0.6846, 0.4862], ["O", 0.6598, 0.7906, 0.6583], ["O", 0.1083, 0.1489, 0.4032], ["O", 0.315, 0.02, 0.862], ["B", 0.4814, 0.5778, 0.4565], ["B", 0.9357, 0.6101, 0.4777], ["B", 0.4296, 0.7947, 0.1551], ["P", 0.7969, 0.2752, 0.7319], ["O", 0.1687, 0.2955, 0.5066], ["P", 0.5332, 0.8036, 0.6851], ["O", 0.1006, 0.3438, 0.7333], ["B", 0.2671, 0.3002, 0.5487], ["B", 0.9964, 0.3596, 0.7099], ["O", 0.5265, 0.9067, 0.7595], ["O", 0.6724, 0.277, 0.4845], ["O", 0.8357, 0.6022, 0.5233], ["O", 0.388, 0.8294, 0.4347], ["O", 0.8677, 0.6978, 0.2177], ["O", 0.7559, 0.851, 0.495], ["O", 0.7949, 0.5983, 0.7098], ["B", 0.1373, 0.257, 0.4117], ["B", 0.1668, 0.5858, 0.188], ["O", 0.3519, 0.2532, 0.4951], ["O", 0.8371, 0.1818, 0.491], ["O", 0.3486, 0.4444, 0.8568], ["O", 0.8547, 0.0037, 0.4172], ["O", 0.4879, 0.8513, 0.5821], ["O", 0.4116, 0.7677, 0.0656], ["P", 0.5459, 0.0452, 0.0334], ["O", 0.4937, 0.9989, 0.1283], ["B", 0.7221, 0.0588, 0.7222], ["B", 0.7684, 0.2619, 0.5281], ["B", 0.8645, 0.6447, 0.7756], ["O", 0.9711, 0.439, 0.6395], ["B", 0.4522, 0.2287, 0.5244], ["O", 0.0941, 0.8146, 0.2246], ["O", 0.4564, 0.2954, 0.7993], ["B", 0.8125, 0.6179, 0.955], ["O", 0.4337, 0.5572, 0.3653], ["O", 0.1945, 0.1554, 0.952], ["O", 0.2601, 0.8413, 0.3071], ["O", 0.8822, 0.8256, 0.3516], ["O", 0.432, 0.3389, 0.9819], ["O", 0.1576, 0.4782, 0.2172], ["O", 0.826, 0.6865, 0.8707], ["O", 0.7166, 0.3176, 0.8076], ["P", 0.7579, 0.8649, 0.6167], ["O", 0.0249, 0.2403, 0.962], ["B", 0.759, 0.0222, 0.0764], ["B", 0.7928, 0.0934, 0.439], ["B", 0.054, 0.6578, 0.8242], ["B", 0.6863, 0.4659, 0.156], ["O", 0.9467, 0.644, 0.3752], ["O", 0.0389, 0.6146, 0.9253], ["O", 0.1523, 0.5028, 0.6322], ["O", 0.7751, 0.9644, 0.1686], ["O", 0.0289, 0.5831, 0.5226], ["B", 0.5721, 0.9728, 0.833], ["B", 0.1872, 0.4225, 0.3042], ["O", 0.0779, 0.9899, 0.3051], ["B", 0.4931, 0.3238, 0.7002], ["O", 0.8554, 0.3231, 0.9697], ["O", 0.2896, 0.6261, 0.8803], ["B", 0.374, 0.4734, 0.3253], ["O", 0.273, 0.3535, 0.6432], ["O", 0.1774, 0.9497, 0.9482], ["O", 0.9832, 0.1567, 0.2702], ["B", 0.2656, 0.9165, 0.8828], ["B", 0.6243, 0.1821, 0.4464], ["O", 0.5047, 0.1587, 0.9942], ["B", 0.9354, 0.2769, 0.0202], ["O", 0.9746, 0.939, 0.1586], ["O", 0.2079, 0.6646, 0.2511], ["B", 0.2429, 0.717, 0.8428], ["O", 0.0043, 0.4599, 0.0541], ["O", 0.6713, 0.065, 0.0351], ["P", 0.0855, 0.535, 0.0072], ["O", 0.8119, 0.5066, 0.9355], ["B", 0.4606, 0.7852, 0.4966], ["O", 0.5465, 0.4214, 0.6837], ["O", 0.1311, 0.3276, 0.3285], ["O", 0.5323, 0.9678, 0.9343], ["B", 0.0558, 0.0984, 0.3243], ["O", 0.1466, 0.7106, 0.7948], ["O", 0.857, 0.8353, 0.664], ["B", 0.1766, 0.4016, 0.6727], ["B", 0.8104, 0.6316, 0.1543], ["O", 0.0965, 0.1697, 0.1163], ["O", 0.4866, 0.2453, 0.6222], ["O", 0.8637, 0.029, 0.0323], ["B", 0.0012, 0.1954, 0.1712], ["O", 0.687, 0.0941, 0.4147], ["O", 0.5163, 0.1761, 0.4486], ["O", 0.656, 0.0437, 0.8081], ["O", 0.7924, 0.1454, 0.7124], ["B", 0.8311, 0.8935, 0.4193]]}, "run_times": ["r²SCAN and HSE06 on the channel's crystal in our DFT code (8 atoms): 8 s on 16 vCPUs (Intel Xeon).", "melt, quench and vibrations of the glass with PET-MAD, 6 runs (130 atoms): 2,866 to 3,003 s each on 4 vCPUs (AMD EPYC).", "r²SCAN relaxation of the glass in our DFT code, with no result: 2,467 s on 16 vCPUs (Intel Xeon).", "r²SCAN relaxation of the glass in our DFT code, 5 runs (130 atoms): 525 to 730 s each on 16 vCPUs (AMD EPYC, Intel Xeon).", "levels of the glass in our DFT code, once with HSE06 and twice with dielectric-dependent PBE0, 5 runs (130 atoms): 299 to 601 s each on 16 vCPUs (AMD EPYC, Intel Xeon).", "melt and quench of the insulator on the channel with PET-MAD, 10 runs (300 atoms): 768 to 2,213 s each on 16 vCPUs (AMD EPYC, Intel Xeon).", "r²SCAN relaxation of the stack in our DFT code, 10 runs (396 atoms): 282 to 508 s each on 16 vCPUs (AMD EPYC, Intel Xeon)."]}